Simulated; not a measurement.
{"material": "Na(110) on Ti₂N(111) (anti-rutile structure)", "family": "metal films on conducting carbides and nitrides", "design": {"metal": "Na(110)", "substrate": "Ti2N(111)"}, "interface": "Na(110) on Ti₂N(111) (anti-rutile structure)", "metal_structure": "bcc", "model": "A clean film on a clean face, at 0 K. It is strained to a common cell with at least six of its atoms to a layer, and never to a smaller one or a multiple of that, even where the two lattices match, so it usually meets the face at many different sites. The work of adhesion is the work to part them, or twice the metal's surface energy if that is less. The contact angle follows from it by the Young–Dupré equation.", "method": "r²SCAN+rVV10 with PAW at 450 eV, in the DFT code. The learned potential PET-MAD searched for the face's reconstruction and the film's placing, and DFT relaxed the lowest that it found, with the ceramic's lower half held and the film's outer layers rigid. There is no dipole correction. Each material's crystal and surface energy, and an insulator's band edges, were calculated once beforehand, and aren't among this design's timed runs.", "check_against_measurements": {"summary": "The work of adhesion was compared with published wetting, mostly read at second hand (Samsonov 1980, Xiao 1996, Nicholas 1998, Frage 2002, and others). Nearly all is of liquid drops, whose works were divided by 0.78, the median ratio of the liquids' measured tensions to the calculated surface energies. Only six pairs on these crystals were scored, too few for a verdict. Changes between Ag, Cu, Co and Ni on TiN were 0.89 J/m² off, against 1.68 for predicting none. The one change of substrate was 2.7 J/m² off, against a single doubtful angle for Co on ZrN, so the least change is supported only for a change of metal. On TiN and TiC, Ag, Cu, Co and Sn came out 0.5 to 1.2 J/m² too high. Pairs that reacted in the laboratory or were disputed were left out, though some are allowed here, such as Co on TiC. The angle was not scored, and the height is unchecked. Those six are all on the rock salt structure. Two that were found later, Cu on Mo₂C and Ag on Ti₂SnC, were missed by 0.1 and 0.2 J/m². The second was calculated to wet fully, so its value is just twice silver's surface energy. The other structures are unchecked, as are films of Sb, Bi and compounds.", "properties": {"work of adhesion": {"bar": "missed, with an error in a change of 1.30 J/m² where at most 0.45 was allowed, on 4 independent changes where 8 were needed", "least_change_taken_as_resolved": "1.5 J/m²"}}}, "work_of_adhesion_J_per_m2": 0.53, "work_to_part_J_per_m2": 0.99, "work_to_part_before_sides_relax_J_per_m2": 1.03, "work_to_part_by_PET_MAD_J_per_m2": 0.83, "given_back_as_sides_relax_J_per_m2": {"film": 0.03, "ceramic": 0.01}, "contact_angle_degrees": 0, "metal_surface_energy_J_per_m2": 0.26, "ceramic_surface_energy_mean_of_both_faces_J_per_m2": 2.54, "first_layer_above_highest_ceramic_atom_angstrom": 2.63, "first_layer_to_nearest_ceramic_atom": {"Na–Ti": {"least_angstrom": 3.09, "mean_angstrom": 3.2, "film_atoms": 8, "film_atoms_near_the_least": 8, "near_means_within_angstrom": 0.35}, "Na–N": {"least_angstrom": 2.68, "mean_angstrom": 3.23, "film_atoms": 8, "film_atoms_near_the_least": 3, "near_means_within_angstrom": 0.35}}, "in_the_top_angstrom_of_a_cell_of_the_bare_face": "2 N and 4 Ti", "area_angstrom2": 96.3, "film_principal_strains": [0.0133, -0.0518], "angle_as_laid_between_film_shortest_in_plane_bond_and_face_shortest_repeat_degrees": 34.6, "k_mesh": [5, 2, 1], "crystals": ["Ti₂N is indexed in P42/mnm, with a = 4.925 Å, c = 3.019 Å, as DFT relaxed it. It started from the Crystallography Open Database's entry 1100031, which PET-MAD relaxed first."], "structure_relaxed_by_PET_MAD": {"cell_angstrom": [[5.776, 0.0, 0.0], [-1.044, 16.671, 0.0], [0.0, 0.0, 29.905]], "elements": ["Ti", "Ti", "Ti", "Ti", "Ti", "Ti", "Ti", "Ti", "Ti", "N", "N", "N", "Ti", "Ti", "Ti", "N", "N", "N", "Ti", "Ti", "Ti", "N", "N", "N", "Ti", "Ti", "Ti", "Ti", "Ti", "Ti", "Ti", "Ti", "Ti", "N", "N", "N", "Ti", "Ti", "Ti", "Ti", "Ti", "Ti", "Ti", "Ti", "Ti", "N", "N", "N", "Ti", "Ti", "Ti", "N", "N", "N", "Ti", "Ti", "Ti", "Ti", "Ti", "Ti", "Ti", "Ti", "Ti", "N", "N", "N", "Ti", "Ti", "Ti", "N", "N", "N", "Na", "Na", "Na", "Na", "Na", "Na", "Na", "Na", "Na", "Na", "Na", "Na", "Na", "Na", "Na", "Na", "Na", "Na", "Na", "Na", "Na", "Na", "Na", "Na", "Na", "Na", "Na", "Na", "Na", "Na", "Na", "Na"], "positions_angstrom": [[2.951, 2.21, 5.558], [4.528, 7.767, 5.558], [0.329, 13.324, 5.558], [0.097, 2.614, 5.78], [1.674, 8.171, 5.78], [3.251, 13.728, 5.78], [4.093, 4.924, 5.756], [-0.106, 10.481, 5.756], [1.471, 16.038, 5.756], [1.325, 1.003, 5.5], [2.902, 6.56, 5.5], [4.48, 12.117, 5.5], [1.266, 5.348, 5.914], [2.843, 10.905, 5.914], [4.42, 16.462, 5.914], [4.2, 3.179, 6.795], [0.001, 8.736, 6.795], [1.578, 14.293, 6.795], [1.386, 1.049, 7.736], [2.963, 6.606, 7.736], [4.54, 12.163, 7.736], [1.295, 5.35, 7.95], [2.872, 10.907, 7.95], [4.45, 16.464, 7.95], [4.272, 1.461, 7.94], [0.072, 7.018, 7.94], [1.65, 12.575, 7.94], [2.548, 3.717, 7.915], [4.126, 9.274, 7.915], [-0.073, 14.831, 7.915], [5.421, 4.132, 8.15], [1.222, 9.689, 8.15], [2.799, 15.246, 8.15], [2.622, 1.981, 9.091], [4.199, 7.538, 9.091], [0.0, 13.095, 9.091], [1.449, 5.346, 10.016], [3.027, 10.897, 10.012], [4.602, 16.457, 10.022], [2.764, 0.367, 10.391], [4.35, 5.922, 10.379], [0.14, 11.483, 10.377], [0.907, 2.49, 10.156], [2.474, 8.044, 10.137], [4.053, 13.604, 10.151], [5.526, 4.193, 10.243], [1.317, 9.753, 10.225], [2.895, 15.308, 10.243], [3.78, 3.073, 10.411], [-0.426, 8.629, 10.396], [1.148, 14.188, 10.412], [0.92, 0.895, 11.388], [2.5, 6.452, 11.372], [4.072, 12.003, 11.373], [-0.14, 4.146, 12.29], [1.408, 9.698, 12.249], [2.984, 15.244, 12.29], [2.952, 4.857, 12.554], [4.499, 10.401, 12.556], [0.303, 15.963, 12.574], [4.881, 1.314, 12.327], [0.696, 6.892, 12.332], [2.265, 12.43, 12.318], [3.913, 3.081, 12.612], [-0.305, 8.643, 12.589], [1.268, 14.185, 12.622], [2.155, 2.046, 12.653], [3.732, 7.597, 12.606], [-0.478, 13.137, 12.64], [4.753, 5.86, 12.722], [0.542, 11.398, 12.704], [3.158, 0.291, 12.73], [4.272, 11.492, 15.518], [7.241, 13.591, 15.205], [4.213, 15.466, 15.327], [6.935, 17.368, 15.523], [3.86, 19.46, 15.151], [6.484, 21.476, 15.447], [3.709, 23.301, 15.34], [7.658, 8.926, 15.239], [4.546, 9.041, 18.332], [7.248, 11.198, 18.328], [4.239, 13.334, 18.476], [7.025, 15.322, 18.468], [3.977, 17.44, 18.416], [6.758, 19.484, 18.46], [3.733, 21.517, 18.448], [6.499, 23.64, 18.402], [4.326, 11.142, 21.428], [7.083, 13.226, 21.428], [4.065, 15.309, 21.428], [6.822, 17.393, 21.428], [3.804, 19.477, 21.428], [6.561, 21.561, 21.428], [3.542, 23.645, 21.428], [7.344, 9.058, 21.428], [4.456, 9.058, 24.405], [7.214, 11.142, 24.405], [4.195, 13.226, 24.405], [6.953, 15.309, 24.405], [3.934, 17.393, 24.405], [6.692, 19.477, 24.405], [3.673, 21.561, 24.405], [6.431, 23.645, 24.405]]}, "structure_relaxed_by_DFT": {"cell_angstrom": [[5.776, 0.0, 0.0], [-1.044, 16.671, 0.0], [0.0, 0.0, 29.905]], "elements": ["Ti", "Ti", "Ti", "Ti", "Ti", "Ti", "Ti", "Ti", "Ti", "N", "N", "N", "Ti", "Ti", "Ti", "N", "N", "N", "Ti", "Ti", "Ti", "N", "N", "N", "Ti", "Ti", "Ti", "Ti", "Ti", "Ti", "Ti", "Ti", "Ti", "N", "N", "N", "Ti", "Ti", "Ti", "Ti", "Ti", "Ti", "Ti", "Ti", "Ti", "N", "N", "N", "Ti", "Ti", "Ti", "N", "N", "N", "Ti", "Ti", "Ti", "Ti", "Ti", "Ti", "Ti", "Ti", "Ti", "N", "N", "N", "Ti", "Ti", "Ti", "N", "N", "N", "Na", "Na", "Na", "Na", "Na", "Na", "Na", "Na", "Na", "Na", "Na", "Na", "Na", "Na", "Na", "Na", "Na", "Na", "Na", "Na", "Na", "Na", "Na", "Na", "Na", "Na", "Na", "Na", "Na", "Na", "Na", "Na"], "positions_angstrom": [[2.951, 2.21, 5.558], [4.528, 7.767, 5.558], [0.329, 13.324, 5.558], [0.097, 2.614, 5.78], [1.674, 8.171, 5.78], [3.251, 13.728, 5.78], [4.093, 4.924, 5.756], [-0.106, 10.481, 5.756], [1.471, 16.038, 5.756], [1.325, 1.003, 5.5], [2.902, 6.56, 5.5], [4.48, 12.117, 5.5], [1.266, 5.348, 5.914], [2.843, 10.905, 5.914], [4.42, 16.462, 5.914], [4.2, 3.179, 6.795], [0.001, 8.736, 6.795], [1.578, 14.293, 6.795], [1.386, 1.049, 7.736], [2.963, 6.606, 7.736], [4.54, 12.163, 7.736], [1.295, 5.35, 7.95], [2.872, 10.907, 7.95], [4.45, 16.464, 7.95], [4.272, 1.461, 7.94], [0.072, 7.018, 7.94], [1.65, 12.575, 7.94], [2.548, 3.717, 7.915], [4.126, 9.274, 7.915], [-0.073, 14.831, 7.915], [5.421, 4.132, 8.15], [1.222, 9.689, 8.15], [2.799, 15.246, 8.15], [2.622, 1.981, 9.091], [4.199, 7.538, 9.091], [0.0, 13.095, 9.091], [1.423, 5.362, 10.016], [2.997, 10.915, 10.01], [4.576, 16.473, 10.018], [2.727, 0.32, 10.343], [4.31, 5.872, 10.331], [0.101, 11.433, 10.333], [0.923, 2.486, 10.169], [2.494, 8.042, 10.154], [4.068, 13.601, 10.16], [5.52, 4.179, 10.23], [1.312, 9.737, 10.215], [2.888, 15.295, 10.226], [3.812, 3.01, 10.401], [-0.392, 8.568, 10.385], [1.18, 14.125, 10.397], [0.938, 0.87, 11.389], [2.518, 6.426, 11.379], [4.082, 11.982, 11.374], [-0.143, 4.112, 12.27], [1.411, 9.668, 12.239], [2.981, 15.21, 12.26], [2.941, 4.789, 12.523], [4.484, 10.33, 12.508], [0.292, 15.896, 12.538], [4.911, 1.272, 12.336], [0.725, 6.853, 12.347], [2.284, 12.391, 12.325], [3.92, 3.028, 12.629], [-0.299, 8.587, 12.59], [1.264, 14.132, 12.629], [2.173, 1.969, 12.645], [3.745, 7.523, 12.606], [-0.472, 13.064, 12.635], [4.75, 5.81, 12.738], [0.525, 11.353, 12.694], [3.153, 0.239, 12.729], [4.257, 11.441, 15.52], [7.241, 13.535, 15.235], [4.213, 15.404, 15.315], [6.848, 17.366, 15.58], [3.9, 19.374, 15.193], [6.525, 21.43, 15.458], [3.725, 23.256, 15.37], [7.689, 8.847, 15.286], [4.544, 9.028, 18.323], [7.258, 11.193, 18.335], [4.247, 13.324, 18.46], [7.022, 15.303, 18.45], [3.969, 17.425, 18.397], [6.753, 19.478, 18.466], [3.731, 21.497, 18.425], [6.49, 23.622, 18.427], [4.328, 11.148, 21.403], [7.085, 13.232, 21.403], [4.067, 15.316, 21.403], [6.824, 17.4, 21.403], [3.806, 19.484, 21.403], [6.563, 21.568, 21.403], [3.545, 23.651, 21.403], [7.346, 9.065, 21.403], [4.458, 9.065, 24.38], [7.216, 11.148, 24.38], [4.197, 13.232, 24.38], [6.955, 15.316, 24.38], [3.936, 17.4, 24.38], [6.694, 19.484, 24.38], [3.675, 21.568, 24.38], [6.433, 23.651, 24.38]]}, "work_of_adhesion_is_capped": "The calculated work to part is larger than the metal's own work of cohesion, so the work of adhesion is the latter. The work to part is the interface's, and a margin of under about 0.1 J/m² doesn't settle which would break first.", "run_times": ["search of a film's placings with PET-MAD (104 atoms): 66 s on 16 vCPUs (AMD EPYC).", "r²SCAN+rVV10 relaxation of a slab, 5 runs (32 to 104 atoms): 26 to 210 s each on 16 vCPUs (AMD EPYC, Intel Xeon)."]}